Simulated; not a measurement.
{"formula": "CaCu3Mn4O12", "space_group": "Im-3", "property": "surface energy and band edges", "of": {"face": "(1 0 0)", "terminations": ["2 O, with 2 O at 0.12 Å and 4 Mn at 0.49 Å beneath it as cut", "CaCu3O4, with 2 O at 1.30 Å beneath it as cut"]}, "method": {"name": "r²SCAN on a slab, with HSE06 for the band edges that are marked so", "program": "dft", "known_error": "Magnets with a gap are untested, and on ten faces of other crystals ionisation energies were on average 0.8 eV too low in r²SCAN and 0.4 eV off in HSE06, and up to 1.7 and 1.1 too low."}, "notes": ["The slab was started in the crystal's magnetic order, and no other was tried at the face.", "The band edges are the crystal's own, and leave out the face's states in the gap, which either side may hold.", "The moments are sizes, for each element's outermost atoms, however deep those lie. Each is within a sphere whose radius is about 0.4 of its atom's shortest bond, so a change in that bond at the face changes the value by that alone.", "The cut breaks 7.8 Ca–O (2.53 Å), 7.8 Cu–O (1.93 Å) and 7.8 Mn–O (1.90 Å) bonds per nm², besides 7.8 Cu–O (2.69 Å) contacts, for the two new faces together.", "The slab's two sides differ, so its energy and stress are their means, and any pair of numbers is in the order of the terminations.", "The slab's atoms weren't shaken in DFT, so any distortion that orders the orbitals at the face may have been missed. In our tests with a U on six faces whose ions have a choice of orbitals, shaking lowered two surface energies, by 12 and 23%.", "The slab is bare and stoichiometric. A learned potential (PET-OMat) chose its cut and starting positions, from which r²SCAN relaxed it, with its middle held. A reconstruction may have been missed.", "The remaining notes are on the crystal's structure and ground state.", "r²SCAN can choose the wrong magnetic order, or give one to a crystal that really has none."], "caution": "Some of these results are doubtful; see the notes after them.", "structure": {"cell": {"a": 7.181}, "sites": [["Ca", "2a", 0, 0, 0], ["Cu", "6b", 0, 0.5, 0.5], ["Mn", "8c", 0.25, 0.25, 0.25], ["O", "24g", 0, 0.1816, 0.3021]], "relaxed_in": "r²SCAN", "starting_structure": "a measured one from the Crystallography Open Database", "slab": {"atoms": 100, "thickness_A": 18.0, "surface_cell": {"a": 7.18, "b": 7.18, "gamma": 90.0}}}, "values": {"mean_surface_energy_J_per_m2": 1.51, "ionisation_energy_eV": [6.34, 4.33], "electron_affinity_eV": [6.0, 4.0], "ionisation_energy_hse06_eV": [7.59, 5.21], "electron_affinity_hse06_eV": [6.26, 3.88], "filled_surface_states_above_valence_top_eV": 0.23, "mean_tensile_surface_stress_averaged_over_directions_N_per_m": 0.1, "outer_atoms_move_out_from_slab_middle_A": [{"O": 0.01}, {"Ca": 0.12, "Cu": {"least": -0.8, "greatest": 0.05}, "O": -0.01}], "moment_within_spheres_of_topmost_atoms_μB": [{"Mn": 2.42, "Cu": 0.6}, {"Mn": 2.34, "Cu": 0.57}], "their_moment_within_spheres_in_the_crystal_μB": [{"Mn": 2.42, "Cu": 0.6}, {"Mn": 2.42, "Cu": 0.6}]}, "ground_state": {"method": "r²SCAN", "program": "dft", "energy_above_hull_meV_per_atom": 0, "magnetic_order": "ferrimagnetic"}, "notes_on_the_results": {"notes": ["Relaxing forms new Cu–O bonds of 1.95 Å in place of severed ones.", "In r²SCAN+U (U = 1.7 eV on Mn) the crystal has a gap of 0.08 eV. Here it's relaxed and cut without the U, which our slabs keep only for closed shells, or for magnets with a clear gap. The slab's d or f electrons may still have settled in other orbitals than the crystal's, which isn't checked directly.", "The remaining notes are on the crystal's structure and ground state.", "Without a U, the gap in r²SCAN of a compound with moments on an open d shell can be several times too narrow."]}, "run_times": {"this_property": ["The learned potential PET-OMat, first guess at the structure, which DFT may not use (20 atoms): 8 s on 4 vCPUs (AMD EPYC).", "The learned potential PET-OMat, screening and relaxations of candidate slabs, 5 runs: from 9 s (at most 96 atoms) to 6.0 min (at most 200 atoms, 6 faces) on 16 vCPUs (AMD EPYC), summing to 11 min.", "r²SCAN single point, 20 runs (spin-polarised): from 40 s (60 atoms, 9 k-points, cell with vacuum) to 10 min (100 atoms, 64 k-points, cell with vacuum) on 16 vCPUs (AMD EPYC), summing to 89 min.", "r²SCAN single point, 3 runs (20 atoms, spin-polarised): from 62 s (175 k-points) to 96 s (240 k-points) on 4 vCPUs (AMD EPYC), summing to 3.8 min.", "r²SCAN single point, 3 runs (160 atoms, 64 k-points, spin-polarised, cell with vacuum): 19 to 21 min each on 32 vCPUs (Intel Xeon), summing to 60 min.", "r²SCAN relaxation in a fixed cell, 10 runs (spin-polarised, cell with vacuum): from 2.5 min (60 atoms, 16 k-points, 8 steps) to 9.6 min (100 atoms, 36 k-points, 5 steps) on 16 vCPUs (AMD EPYC), summing to 53 min.", "r²SCAN relaxation in a fixed cell (160 atoms, 36 k-points, spin-polarised, cell with vacuum, 6 steps): 13 min on 32 vCPUs (AMD EPYC).", "r²SCAN single point with band energies, 3 runs (spin-polarised, cell with vacuum): from 6.9 min (80 atoms, 81 k-points, bands at 13 k-points) to 14 min (160 atoms, 16 k-points, bands at 15 k-points) on 16 vCPUs (AMD EPYC), summing to 31 min.", "r²SCAN single point with band energies, 2 runs (20 atoms, bands at 1 k-point, spin-polarised): 10 s (32 k-points) and 13 s (5×5×5 k-mesh) on 4 vCPUs (AMD EPYC).", "r²SCAN single point with band energies (160 atoms, 64 k-points, bands at 15 k-points, spin-polarised, cell with vacuum): 27 min on 32 vCPUs (Intel Xeon).", "HSE06 single point with band energies (20 atoms, 32 k-points, bands at 2 k-points, spin-polarised): 41 s on 16 vCPUs (AMD EPYC).", "HSE06 single point, 2 runs (60 atoms, spin-polarised, cell with vacuum): 6.1 min (9 k-points) and 12 min (16 k-points) on 16 vCPUs (AMD EPYC).", "HSE06 single point, 2 runs (100 atoms, 9 k-points, spin-polarised, cell with vacuum): 16 min each on 32 vCPUs (AMD EPYC).", "Together these used 124 vCPU-hours.", "These runs were for 4 cuts of its faces together."]}}